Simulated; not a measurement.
{"formula": "Y(OH)3", "space_group": "P6_3/m", "property": "orbital make-up of the electronic states", "method": {"name": "r²SCAN, with Löwdin's projections of the states", "program": "our DFT code", "known_error": "In our tests on 61 crystals, our DFT code and VASP agreed within 0.05 eV on a centre and 1 point on a share nine times in ten, but another choice of orbitals often changes a share by 10 to 60% of itself, and typically moves a centre by 0.1 eV, or by 0.3 for an early metal's d and 0.7 for a metal's p."}, "notes": ["Our DFT code projects the states on free atoms' orbitals, made orthogonal by Löwdin's method, and our own script averages over energy, so counts and shares are approximate.", "A shell's centre is the mean energy of the middle 80% of its filled states, over all its element's atoms, and its marks are the means around their 10% and 90% points. Its count includes its share of the bonds, so a formally empty shell has one too.", "What a shell has below the lowest energy that is counted, as in the 2s bands of N, O and F, is left out, so its count can be short.", "Energies are from the valence-band top, and states are counted down to −12 eV. A shell may have gaps between its marks, so its centre is a mean and needn't be a level. Weight in a distant band can pull a mark far out, and the centre too.", "The shares of the highest filled and the lowest empty state are means over any states that are degenerate with them. Those within 0.3 eV can differ, since a flatter band nearby can outweigh that state.", "The d shell of Y is wide enough to take in part of the neighbours' states, so its weight in the filled states can be too high.", "The remaining notes are on the crystal's structure and ground state.", "The gap in r²SCAN is typically 20 to 30% too narrow, by our tests."], "caution": "Some of these results are doubtful; see the notes after them.", "structure": {"cell": {"a": 6.28, "c": 3.532}, "sites": [["Y", "2c", "1/3", "2/3", 0.25], ["O", "6h", 0.396, 0.0846, 0.25], ["H", "6h", 0.2767, 0.1381, 0.25]], "relaxed_in": "r²SCAN", "starting_structure": "a measured one from the Crystallography Open Database"}, "values": {"filled_shells": {"Y 4d": {"electrons_per_atom": 1.1, "centre_eV": -2.82, "lower_mark_eV": -5.8, "upper_mark_eV": -1.1}, "O 2p": {"electrons_per_atom": 5.0, "centre_eV": -2.52, "lower_mark_eV": -5.7, "upper_mark_eV": -0.7}, "H 1s": {"electrons_per_atom": 0.3, "centre_eV": -5.32, "lower_mark_eV": -6.0, "upper_mark_eV": -3.8}}, "shares_within_0.3_eV_of_the_valence_band_top_percent": {"O 2p": 98, "the rest": 2}, "shares_within_0.3_eV_of_the_conduction_band_bottom_percent": {"H 1s": 41, "O 2p": 14, "the rest": 45}, "shares_of_the_highest_filled_state_percent": {"O 2p": 98, "the rest": 2}, "shares_of_the_lowest_empty_state_percent": {"H 1s": 40, "O 2p": 11, "the rest": 49}}, "ground_state": {"method": "r²SCAN", "program": "our DFT code", "energy_above_hull_meV_per_atom": 0, "magnetic_order": "none"}, "notes_on_the_results": {"notes": ["The rest of the states lies in shells that aren't named, such as most elements' outer s, or in no orbital, as between the atoms. At the conduction-band bottom it is so large that the named shells are a poor description. Most metals' empty p shells aren't projected on, so their neighbours' counts and shares take in part of that weight.", "The remaining notes are on the crystal's structure and ground state.", "Learned potentials relaxed some other structures of this formula and put them higher, and DFT didn't calculate them, so one may still be lower."]}, "run_times": {"this_property": ["Our DFT code, r²SCAN single point with density of states (14 atoms, 175 k-points, 1,600-point k-mesh for the density of states): 7 s on 16 vCPUs (AMD EPYC)."]}}